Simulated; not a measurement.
{"formula": "RbGe3TaO9", "space_group": "P-6c2", "property": "Raman spectrum", "method": {"name": "harmonic modes at Γ, from force constants, Born charges and Raman tensors by perturbation theory in r²SCAN, with Placzek's formula for a powder's areas at 532 nm and 300 K, off resonance", "program": "The DFT code, with our own scripts for the modes, their symmetries and their areas", "known_error": "In our tests on 40 insulators, half of 110 measured Raman lines were met within 1.4%, and nine in ten within 7%; the line of largest area was the one that is measured strongest in 8 of 10 crystals (whose spectra we took from memory), and no efficiency was set against a measured one."}, "notes": ["Strongest means of largest area. Widths aren't calculated, and a narrow line may stand taller.", "Only a few kinds of bond are examined in naming a mode's motion, so it may also stretch others.", "Polar modes are given at their transverse frequencies, with only the Raman area that is scattered within about 15 cm⁻¹ of those. Their longitudinal and oblique waves scatter at other frequencies, and are left out of the lines, the total and the shares.", "Stability away from Γ wasn't calculated.", "The values leave out spin–orbit coupling.", "The remaining notes are on the crystal's structure and ground state.", "In a wide-gap oxide of Ti, V, Nb, Ta, Mo or W, the gap in r²SCAN is typically 0 to 15% below the measured edge of absorption, by our tests."], "caution": "Some of these results are doubtful; see the notes after them.", "structure": {"cell": {"a": 7.071, "c": 10.194}, "sites": [["Rb", "2a", 0, 0, 0], ["Ge", "6k", 0.4539, 0.0441, 0.25], ["Ta", "2c", "1/3", "2/3", 0], ["O", "6k", 0.4031, 0.2641, 0.25], ["O", "12l", 0.1059, 0.4355, 0.1104]], "relaxed_in": "r²SCAN", "starting_structure": "a measured one from the Crystallography Open Database"}, "values": {"lines_allowed_by_symmetry": 34, "strongest_line_cm-1": 461, "strongest_line_percent_of_area": 27, "strongest_line_efficiency_1e-9_per_cm_per_sr": 89, "total_efficiency_1e-9_per_cm_per_sr": 330, "lines": [{"frequency_cm-1": 67, "symmetry": "E″", "area_percent_of_strongest": "<1", "kinetic_energy_and_motion": "Rb 80%"}, {"frequency_cm-1": 70, "symmetry": "E″", "area_percent_of_strongest": 10, "kinetic_energy_and_motion": "O 65%, Ge 19%; turns Ge₃O₉ groups"}, {"frequency_cm-1": 83, "symmetry": "E′", "area_percent_of_strongest": 3, "kinetic_energy_and_motion": "Rb 86%"}, {"frequency_cm-1": 104, "symmetry": "E″", "area_percent_of_strongest": 2, "kinetic_energy_and_motion": "Ta 60%, Ge 16%"}, {"frequency_cm-1": 115, "symmetry": "E′", "area_percent_of_strongest": 2, "kinetic_energy_and_motion": "Ge 66%, O 34%; shifts Ge₃O₉ groups"}, {"frequency_cm-1": 122, "symmetry": "E″", "area_percent_of_strongest": 6, "kinetic_energy_and_motion": "O 68%, Ge 30%"}, {"frequency_cm-1": 153, "symmetry": "E′", "area_percent_of_strongest": "<1", "kinetic_energy_and_motion": "Ge 38%, Ta 34%, O 28%"}, {"frequency_cm-1": 154, "symmetry": "A1′", "area_percent_of_strongest": 28, "kinetic_energy_and_motion": "Ge 81%, O 19%; turns Ge₃O₉ groups"}, {"frequency_cm-1": 163, "symmetry": "E″", "area_percent_of_strongest": "<1", "kinetic_energy_and_motion": "O 80%; bends Ge₃O₉ groups"}, {"frequency_cm-1": 179, "symmetry": "E″", "area_percent_of_strongest": 9, "kinetic_energy_and_motion": "O 95%; bends Ge₃O₉ groups"}, {"frequency_cm-1": 201, "symmetry": "E′", "area_percent_of_strongest": 4, "kinetic_energy_and_motion": "Ge 51%, O 49%; bends Ge₃O₉ groups"}, {"frequency_cm-1": 219, "symmetry": "E′", "area_percent_of_strongest": 6, "kinetic_energy_and_motion": "Ge 54%, O 37%; bends Ge₃O₉ groups"}, {"frequency_cm-1": 258, "symmetry": "A1′", "area_percent_of_strongest": 12, "kinetic_energy_and_motion": "O 66%, Ge 34%; bends Ge₃O₉ groups"}, {"frequency_cm-1": 264, "symmetry": "E″", "area_percent_of_strongest": 9, "kinetic_energy_and_motion": "O 68%, Ge 29%; bends Ge₃O₉ groups"}, {"frequency_cm-1": 268, "symmetry": "E′", "area_percent_of_strongest": "<1", "kinetic_energy_and_motion": "O 82%, Ge 17%; bends Ge₃O₉ groups"}, {"frequency_cm-1": 315, "symmetry": "E′", "area_percent_of_strongest": "<1", "kinetic_energy_and_motion": "O 78%; bends Ge₃O₉ groups"}, {"frequency_cm-1": 331, "symmetry": "E″", "area_percent_of_strongest": "<1", "kinetic_energy_and_motion": "O 85%; bends Ge₃O₉ groups"}, {"frequency_cm-1": 389, "symmetry": "E′", "area_percent_of_strongest": 3, "kinetic_energy_and_motion": "O 88%; bends Ge₃O₉ groups"}, {"frequency_cm-1": 393, "symmetry": "A1′", "area_percent_of_strongest": 3, "kinetic_energy_and_motion": "Ge 53%, O 47%; bends Ge₃O₉ groups"}, {"frequency_cm-1": 413, "symmetry": "E′", "area_percent_of_strongest": "<1", "kinetic_energy_and_motion": "O 87%; bends Ge₃O₉ groups"}, {"frequency_cm-1": 422, "symmetry": "E″", "area_percent_of_strongest": 2, "kinetic_energy_and_motion": "O 73%, Ge 27%; bends Ge₃O₉ groups"}, {"frequency_cm-1": 431, "symmetry": "E″", "area_percent_of_strongest": "<1", "kinetic_energy_and_motion": "O 64%, Ge 23%; bends Ge₃O₉ groups"}, {"frequency_cm-1": 461, "symmetry": "A1′", "area_percent_of_strongest": 100, "kinetic_energy_and_motion": "O 92%; bends Ge₃O₉ groups"}, {"frequency_cm-1": 511, "symmetry": "A1′", "area_percent_of_strongest": 70, "kinetic_energy_and_motion": "O 91%; stretches Ge–O symmetrically"}, {"frequency_cm-1": 542, "symmetry": "E′", "area_percent_of_strongest": "<1", "kinetic_energy_and_motion": "O 59%, Ge 41%; stretches Ge–O"}, {"frequency_cm-1": 545, "symmetry": "E′", "area_percent_of_strongest": 3, "kinetic_energy_and_motion": "O 59%, Ge 40%; stretches Ge–O"}, {"frequency_cm-1": 775, "symmetry": "E″", "area_percent_of_strongest": "<1", "kinetic_energy_and_motion": "O 87%; stretches Ge–O antisymmetrically"}, {"frequency_cm-1": 783, "symmetry": "E′", "area_percent_of_strongest": 4, "kinetic_energy_and_motion": "O 89%; stretches Ge–O"}, {"frequency_cm-1": 800, "symmetry": "E″", "area_percent_of_strongest": 75, "kinetic_energy_and_motion": "O 90%; stretches Ge–O antisymmetrically"}, {"frequency_cm-1": 801, "symmetry": "E′", "area_percent_of_strongest": 2, "kinetic_energy_and_motion": "O 90%; stretches Ge–O"}, {"frequency_cm-1": 829, "symmetry": "A1′", "area_percent_of_strongest": 1, "kinetic_energy_and_motion": "O 90%; stretches Ge–O antisymmetrically"}, {"frequency_cm-1": 916, "symmetry": "E′", "area_percent_of_strongest": "<1", "kinetic_energy_and_motion": "O 97%; stretches Ge–O"}, {"frequency_cm-1": 918, "symmetry": "E′", "area_percent_of_strongest": "<1", "kinetic_energy_and_motion": "O 98%; stretches Ge–O"}, {"frequency_cm-1": 976, "symmetry": "A1′", "area_percent_of_strongest": 12, "kinetic_energy_and_motion": "O 95%; stretches Ge–O symmetrically"}], "optical_modes_by_where_symmetry_allows_them": {"Raman": "7A1′ + 12E″", "infrared": "6A2″", "Raman and infrared": "15E′", "neither Raman nor infrared": "5A1″ + 9A2′"}, "mean_electronic_permittivity": 3.02}, "ground_state": {"method": "r²SCAN", "program": "dft", "energy_above_hull_meV_per_atom": 7, "magnetic_order": "none"}, "notes_on_the_results": {"notes": ["The line at 800 cm⁻¹ is 75% as strong as the strongest, so the calculation's error could make them change places.", "In the vibration at 461 cm⁻¹, with the largest move of an atom taken as 0.1 Å, the first-order changes of length include −0.01 to +0.03 Å for Ge–O (1.73 to 1.76 Å long, and changing most at 1.73), +0.04 Å for Ta–O (1.97 Å long) and −0.09 to −0.02 Å for Rb–O (3.00 to 3.58 Å long, and changing most at 3.00).", "For the three strongest lines, the sites with at least 15% of the kinetic energy are: O2 (88%) in the A1′ line at 461 cm⁻¹; O2 (89%) in the E″ line at 800 cm⁻¹; O1 (89%) in the A1′ line at 511 cm⁻¹. An element's sites are numbered in the structure's order."]}, "run_times": {"this_property": ["r²SCAN DFPT Γ-point phonons, permittivity and Born charges with their ground state (28 atoms, 48 k-points, further k-points of its own for the field's response): 55 s on 16 vCPUs (AMD EPYC).", "r²SCAN DFPT Raman tensors and χ⁽²⁾ with their ground state (28 atoms, 18 k-points, further k-points of its own for the field's response): 70 s on 16 vCPUs (AMD EPYC).", "Together these used 33 vCPU-minutes."]}}